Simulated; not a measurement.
{"formula": "NH4CuPO4·H2O", "space_group": "P2_1/c", "property": "Bader charges", "method": {"name": "r²SCAN+U+rVV10 (U = 3 eV on Cu), with Bader's analysis of the density", "program": "our DFT code", "known_error": "In our tests on over 100 crystals, our DFT code's and VASP's mean charges of an element differed by 0.01 e in the median, and by about 0.3 e at most, in perchlorates, where our DFT code's match a calculation with all the electrons."}, "notes": ["Sites are numbered by element in the order of the structure's list, and are given only where an element's atoms differ by 0.05 e or more.", "A Bader charge is not an oxidation state: in a salt it's usually smaller, and in an alloy it also counts how the atoms share the space.", "Our own script averages the atoms' charges, and gives any maximum of the density on a bond between two like atoms of a non-metal or metalloid to those atoms.", "The remaining notes are on the crystal's structure and ground state.", "In our tests on ten oxides and oxychlorides of divalent Cu, the gap in r²SCAN with a U missed measured ones by 0.4 eV on average, and was from 1.0 too narrow to 0.4 too wide.", "r²SCAN+U+rVV10 can choose the wrong magnetic order, or give one to a crystal that really has none."], "caution": "The crystal's structure or ground state is in some doubt; see the notes after the results.", "structure": {"cell": {"a": 8.593, "b": 7.478, "c": 7.318, "beta": 94.64}, "sites": [["N", "4e", 0.0297, 0.2294, 0.0309], ["H", "4e", 0.0311, 0.6789, 0.8947], ["H", "4e", 0.0435, 0.6756, 0.5747], ["H", "4e", 0.0714, 0.1265, 0.1176], ["H", "4e", 0.1245, 0.2113, 0.4792], ["H", "4e", 0.2918, 0.0644, 0.6828], ["H", "4e", 0.2902, 0.5651, 0.3519], ["Cu", "4e", 0.4593, 0.1889, 0.9333], ["P", "4e", 0.3113, 0.5469, 0.8304], ["O", "4e", 0.1395, 0.5514, 0.7563], ["O", "4e", 0.27, 0.0608, 0.8146], ["O", "4e", 0.3313, 0.1059, 0.4756], ["O", "4e", 0.3522, 0.7266, 0.9264], ["O", "4e", 0.4193, 0.504, 0.6781]], "relaxed_in": "r²SCAN+U+rVV10 (U = 3 eV on Cu)", "starting_structure": "a calculated one from the Materials Project"}, "values": {"mean_charges_e": {"N": -1.23, "H": 0.55, "Cu": 1.3, "P": 3.87, "O": -1.45}, "charges_of_unlike_sites_e": {"H1": 0.52, "H2": 0.51, "H3": 0.51, "H4": 0.49, "H5": 0.64, "H6": 0.64, "O1": -1.54, "O2": -1.23, "O3": -1.49, "O4": -1.49, "O5": -1.5}, "mean_basin_volumes_Å3": {"N": 16.0, "H": 2.1, "Cu": 10.1, "P": 2.8, "O": 15.1}}, "ground_state": {"method": "r²SCAN+U+rVV10", "program": "our DFT code", "energy_above_hull_meV_per_atom": 0, "magnetic_order": "ferrimagnetic", "kind_of_order_is_decided_in_this_method": false}, "notes_on_the_results": {"notes": ["The remaining notes are on the crystal's structure and ground state.", "The lowest calculated mixture of competing phases rests on the fitted energy of Cu, with which that metal's compounds are usually off by 0.1 eV for each of its atoms, and seldom by over 0.3. Alloys and other metal-rich compounds of Cu are left out in r²SCAN+U+rVV10, and one of them might lower the mixture.", "The magnetic order is undecided, since the lowest states are too close to rank with confidence."]}, "run_times": {"this_property": ["Our DFT code, r²SCAN+U+rVV10 single point with Bader charges (56 atoms, 90 k-points, spin-polarised): 3.7 min on 16 vCPUs (AMD EPYC)."]}}